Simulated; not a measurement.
{"formula": "Ag2MnSnS4", "space_group": "I-42m", "property": "lattice thermal conductivity", "of": {"temperature_K": 300}, "method": {"name": "the phonons' Boltzmann equation with three-phonon, four-phonon and isotope scattering but none by spins, and wave-like tunnelling between branches, on forces from r²SCAN", "program": "The DFT code, phono3py 4.13 and FourPhonon 1.3, with our own scripts for the force constants", "known_error": "In our test of r²SCAN near 300 K on 7 crystals with such strongly damped phonons, it was typically a factor of 1.4 from the measured value, and mostly too low. None of those was a metal or a magnet, or held hydrogen."}, "notes": ["The crystal is taken as perfectly ordered, and any mixing of its elements on one kind of site, as in a solid solution, would usually lower the conductivity, and greatly if their masses differ widely.", "The conductivity is a mean over directions, for the perfect lattice as it is at 0 K, whether or not that survives to this temperature.", "The force constants were fitted to the forces in 68 randomly displaced supercells, with Born charges found by perturbation theory with PBEsol+U, on the crystal as relaxed in that, with a U of 3.9 eV on Mn.", "The strongest bonds set the cubic forces' share, which says little of a loosely held atom.", "The carriers' medians are weighted by the heat that each mode carries, and that of the free path needn't be the product of the other two. These medians follow whichever modes still carry the heat, so more scattering can raise them.", "Branches are counted from the lowest at each wavevector.", "The phonons' mesh has 1,210 wavevectors, and a listed mode's share of the heat is that of all its equivalent wavevectors together. The modes nearest Γ also stand for the longer waves that the mesh misses, so their shares, and those of the lowest frequencies, depend on the mesh. The four-phonon rates are sampled at random, so the lifetime and share of a mode that is scattered mostly that way can be far off.", "Tunnelling between branches is in the conductivity, and is left out of the shares of the heat and of the medians.", "The heat capacity and the diffusivity too are the vibrations' alone.", "Wavevectors q are in the reciprocal axes of the conventional cell.", "The values leave out spin–orbit coupling.", "The remaining notes are on the crystal's structure and ground state.", "r²SCAN can choose the wrong magnetic order, or give one to a crystal that really has none."], "caution": "Some of these results are doubtful; see the notes after them.", "values": {"conductivity_W_per_m_K": 0.98, "conductivity_by_axis_W_per_m_K": {"a": 1.1, "b": 1.1, "c": 0.68}, "isotopically_pure_conductivity_W_per_m_K": 0.99, "conductivity_in_100_nm_grains_W_per_m_K": 0.81, "conductivity_by_axis_within_one_100_nm_grain_W_per_m_K": {"a": 0.95, "b": 0.95, "c": 0.51}, "frequency_below_which_heat_is_carried_in_100_nm_grains_cm-1": {"50%": 55, "90%": 147}, "percent_of_heat_by_the_lowest_three_branches_in_100_nm_grains": 44, "lattice_thermal_diffusivity_mm2_per_s": 0.6, "isochoric_heat_capacity_MJ_per_m3_K": 1.63, "heat_carriers": {"median_free_path_nm": 5.8, "median_speed_km_per_s": 1.6, "median_lifetime_ps": 4.1, "percent_of_heat_capacity_that_carries_half_the_heat": 1.7}, "frequency_below_which_heat_is_carried_cm-1": {"50%": 37, "90%": 138}, "percent_of_heat_by_frequency_cm-1": {"0 to 25": 37, "25 to 50": 19, "50 to 75": 19, "75 to 100": 9, "100 to 125": 3, "125 to 150": 6, "150 to 175": 0, "175 to 200": 0, "200 to 225": 3, "over 225": 5}, "percent_of_heat_by_branch": {"1": 17, "2": 20, "3": 17, "4": 2, "5": 2, "6": 1, "7 to 24": 41}, "modes_that_carry_the_most_heat": [{"branch": 1, "at": "q = (1/11, 0, 0)", "equivalent_wavevectors": 4, "frequency_cm-1": 10, "speed_km_per_s": 2.2, "lifetime_ps": 70, "percent_of_heat": 5.2}, {"branch": 3, "at": "q = (1/11, 0, 0)", "equivalent_wavevectors": 4, "frequency_cm-1": 20, "speed_km_per_s": 3.5, "lifetime_ps": 20, "percent_of_heat": 3.9}, {"branch": 2, "at": "q = (1/11, 1/11, 0)", "equivalent_wavevectors": 4, "frequency_cm-1": 18, "speed_km_per_s": 2.2, "lifetime_ps": 54, "percent_of_heat": 3.5}, {"branch": 3, "at": "q = (0, 0, 1/5)", "equivalent_wavevectors": 2, "frequency_cm-1": 22, "speed_km_per_s": 4.0, "lifetime_ps": 24, "percent_of_heat": 3.0}, {"branch": 3, "at": "q = (1/11, 0, 1/5)", "equivalent_wavevectors": 8, "frequency_cm-1": 30, "speed_km_per_s": 3.4, "lifetime_ps": 8.8, "percent_of_heat": 2.8}, {"branch": 1, "at": "q = (1/11, 0, 1/5)", "equivalent_wavevectors": 8, "frequency_cm-1": 11, "speed_km_per_s": 1.3, "lifetime_ps": 54, "percent_of_heat": 2.6}, {"branch": 2, "at": "q = (1/11, 0, 1/5)", "equivalent_wavevectors": 8, "frequency_cm-1": 17, "speed_km_per_s": 1.8, "lifetime_ps": 25, "percent_of_heat": 2.2}, {"branch": 2, "at": "q = (1/11, 0, 0)", "equivalent_wavevectors": 4, "frequency_cm-1": 11, "speed_km_per_s": 1.6, "lifetime_ps": 51, "percent_of_heat": 2.1}], "heat_capacity_weighted_anharmonic_linewidth_percent_of_frequency": 4.6, "that_linewidth_without_four_phonon_scattering_percent": 2.9, "cubic_forces_at_classical_thermal_displacements_percent_of_harmonic": 23, "four_phonon_percent_of_heat_carrying_phonons_scattering": 35, "tunnelling_percent_of_conductivity": 13}, "structure": {"cell": {"a": 5.613, "c": 11.971}, "sites": [["Ag", "4d", 0, 0.5, 0.25], ["Mn", "2a", 0, 0, 0], ["Sn", "2b", 0, 0, 0.5], ["S", "8i", 0.2502, 0.2502, 0.1165]], "relaxed_in": "r²SCAN", "starting_structure": "a calculated one from the Alexandria database"}, "ground_state": {"method": "r²SCAN", "program": "dft", "energy_above_hull_meV_per_atom": 13, "magnetic_order": "antiferromagnetic"}, "notes_on_the_results": {"notes": ["The forces are those of the antiferromagnetic state that was calculated, at 0 K. Its spins then have less symmetry than the crystal, so the fit averages the force constants over their domains, and misses the harmonic forces by 0.9%. Heat that the spins carry is left out, and so is their scattering of phonons. That scattering would lower the lattice's part, above all where the spins are disordered. In our test at 300 K, MnF₂, MnO and MnTe, and NiO and Fe₂O₃ with a U, came out at 0.7 to 1.4 times their measured conductivities, but Cr₂O₃ at 3.4 times.", "The conductivity would be 60% higher without four-phonon scattering, and unchanged in the relaxation-time approximation.", "Our own correction for the longest sound waves, which phono3py's mesh samples poorly, gives 11% of the conductivity.", "The grains' walls are taken to scatter every phonon. The conductivity in grains includes 0.13 W/(m K) of tunnelling, which was calculated again with the walls' scattering added to the modes' widths. The values by axis within one grain include tunnelling.", "Tunnelling isn't calculated again for the mean values without four-phonon scattering and with one isotope of each element, but is held at 0.13 W/(m K).", "By the fitted force constants, the lowest optical mode at Γ is 44 cm⁻¹, moving the atoms mostly perpendicular to c, with 49% of its kinetic energy on Ag, 18% on Mn, 17% on Sn and 15% on S; and the lowest mode of the waves that double the cell, at q = (1/2, 1/2, 0), is 27 cm⁻¹, moving the atoms mostly perpendicular to c, with 87% of its kinetic energy on Ag and 13% on S. Under 40 cm⁻¹ the fit can be off by tens of cm⁻¹, and can hide a weak instability. A mode can be low because its atoms are heavy, so these shares needn't show which atom is held most loosely.", "At 300 K its phonons are strongly damped. Heat then also shifts their frequencies, which is left out, and can change the value by a third or more.", "A separate calculation of its harmonic spectrum, by frozen waves, found no imaginary mode at its own wavevectors.", "The remaining notes are on the crystal's structure and ground state.", "The crystal lies 13 meV per atom above another structure of this formula, one built by analogy with a form of Ag₂ZnSnS₄, in space group I-4.", "Without a U, the gap in r²SCAN of a compound with moments on an open d shell can be several times too narrow."]}, "run_times": {"this_property": ["Drawing of randomly displaced supercells: 1 s on 4 vCPUs (Intel Xeon).", "r²SCAN single point, 72 runs (spin-polarised): from 19 s (48 atoms, 6 k-points) to 2.5 min (80 atoms, 12 k-points) on 16 vCPUs (Intel Xeon), summing to 70 min.", "PBEsol+U single point, 4 runs (16 atoms, spin-polarised): from 19 s (25 k-points, light settings) to 38 s (30 k-points) on 4 vCPUs (Intel Xeon), summing to 1.7 min.", "PBEsol+U single point, 2 runs (16 atoms, spin-polarised): 16 s (120 k-points) and 38 s (192 k-points) on 16 vCPUs (Intel Xeon).", "PBEsol+U search for the lowest filling of the orbitals, 2 runs (16 atoms, 15 k-points, spin-polarised, light settings): 21 to 22 s each on 4 vCPUs (Intel Xeon).", "PBEsol+U relaxation (16 atoms, 64 k-points, spin-polarised, 6 steps): 35 s on 16 vCPUs (Intel Xeon).", "PBEsol+U single point with band energies, 3 runs (16 atoms, 120 k-points, spin-polarised): from 24 s (bands at 5 k-points) to 83 s (bands at 140 k-points) on 16 vCPUs (Intel Xeon), summing to 2.3 min.", "PBEsol+U DFPT permittivity and Born charges with their ground state (16 atoms, 120 k-points, further k-points of its own for the field's response, spin-polarised): 6.8 min on 16 vCPUs (Intel Xeon).", "phono3py and FourPhonon, phonon Boltzmann transport with three-phonon scattering and randomly sampled four-phonon processes, after a fit of force constants to given forces (8 atoms, 1,210 three-phonon q-points): 3.2 min on 16 vCPUs (Intel Xeon).", "Together these used 22 vCPU-hours."]}}